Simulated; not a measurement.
{"formula": "LaNb7O12", "space_group": "P2_1/c", "property": "self-trapping of a carrier as a small polaron", "of": {"carrier": "electron"}, "method": {"name": "r²SCAN supercell at one k-point, searched from several distortions in PBEsol, with the carrier's self-interaction avoided by taking its energy from an orbital of the distorted, neutral cell and its forces from a run with a twentieth of it", "program": "VASP 6.6.1, with our DFT code for the permittivities", "known_error": "In 34 cases in oxides and halides, of which only three were free holes, it agreed with measurement on whether a carrier traps itself."}, "notes": ["A starting distortion around a single atom was calculated for Nb, and for no other element.", "Only a few of the crystal's bonds and sites were distorted, so a trap elsewhere isn't ruled out."], "structure": {"cell": {"a": 10.797, "b": 9.226, "c": 10.341, "beta": 104.35}, "sites": [["La", "4e", 0.3335, 0.017, 0.0508], ["Nb", "4e", -0.0001, 0.1146, 0.8398], ["Nb", "4e", 0.1489, 0.6273, 0.9613], ["Nb", "4e", 0.1553, 0.1254, 0.6176], ["Nb", "4e", 0.2799, 0.1159, 0.4075], ["Nb", "4e", 0.2824, 0.6235, 0.2324], ["Nb", "4e", 0.4118, 0.6343, 0.0319], ["Nb", "4e", 0.419, 0.1192, 0.6846], ["O", "2a", 0, 0, 0], ["O", "2c", 0, 0, 0.5], ["O", "4e", 0.0043, 0.2323, 0.6839], ["O", "4e", 0.1363, 0.741, 0.621], ["O", "4e", 0.1388, 0.5056, 0.7839], ["O", "4e", 0.1508, 0.0089, 0.7937], ["O", "4e", 0.1508, 0.236, 0.9541], ["O", "4e", 0.2809, 0.7291, 0.4208], ["O", "4e", 0.2912, 0.2313, 0.2206], ["O", "4e", 0.4139, 0.7304, 0.6873], ["O", "4e", 0.4238, 0.2491, 0.0186], ["O", "4e", 0.4292, 0.502, 0.3562], ["O", "4e", 0.4309, 0.5007, 0.8621]], "relaxed_in": "r²SCAN", "starting_structure": "a calculated one from the Materials Project"}, "values": {"trapping_energy_eV": 0.0}, "ground_state": {"method": "r²SCAN", "program": "our DFT code", "energy_above_hull_meV_per_atom": 0, "magnetic_order": "none"}, "notes_on_the_results": {"notes": ["The supercell has 80 atoms, and its images lie 9.2 Å apart. In that cell, at one mean-value k-point, away from Γ, VASP relaxed four starting distortions with PBEsol, in which none bound the electron, and then the likeliest of them with r²SCAN. In r²SCAN, at that k-point, the undistorted cell's lowest empty orbital is 88% on Nb and 10% on O, counting only what lies within spheres about the atoms, which would miss much of it if it is s-like.", "No self-trapped electron was found. From the likeliest starting structure it spread too far to count as localised in both functionals, even when the forces that it exerts on the atoms were artificially increased. So the trapping energy is given as 0. A large polaron, wider than the cell, isn't ruled out.", "The remaining notes are on the crystal's structure and ground state.", "At its size, the gap in r²SCAN is typically 20 to 40% too narrow, by our tests, and can be under half the real one."]}, "run_times": {"this_property": ["Our DFT code, r²SCAN single point (80 atoms, 12 k-points): 94 s on 4 vCPUs (Intel Xeon Platinum 8488C).", "Our DFT code, r²SCAN DFPT Γ-point phonons, permittivity and Born charges with their ground state (80 atoms, 36 k-points, further k-points of its own for the field's response): 46 s on one H100 GPU.", "pydefect, finite-size charge corrections: 2 s on 4 vCPUs (Intel Xeon)."]}}